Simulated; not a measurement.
{"formula": "Li2Ba2SbAs", "space_group": "P-6m2", "property": "point defect", "of": {"defect": "La on Ba's site"}, "method": {"name": "DD-RSH-CAM supercell at one k-point, with the atoms held where r²SCAN+rVV10 left them after a search in PBEsol, and corrected for its size", "program": "VASP 6.6.1, with our DFT code for the band gap and the permittivities, and pydefect 0.10.1 for the correction", "known_error": "Seventeen donors' levels were 0.19 eV from measured ones on average, but the six deeper than 0.1 eV were 0.4 off and the worst 1.7."}, "notes": ["Charges from +1 to −1 were calculated, in a supercell of 48 atoms whose images lie 9.5 Å apart. There, at one mean-value k-point, away from Γ, VASP relaxed ten defect structures with PBEsol, and then, with r²SCAN+rVV10, the best at each charge that the defect held. A relaxation stops, often at its first step in the second functional, once it is predicted to gain under 4 meV more in the first or 8 meV in the second, and that gain is counted. One that runs out of steps may have up to 50 meV left. The size correction (after Kumagai and Oba) uses a static permittivity of 17 to 29 by axis.", "The remaining notes are on the crystal's structure and ground state.", "Without spin–orbit coupling, a narrow gap in r²SCAN+rVV10 of a compound of Sb, Te, Hg or Tl can be too wide as well as too narrow.", "With spin–orbit coupling a gap in r²SCAN+rVV10 is usually too narrow, so it needn't be nearer the real one than the gap without."], "caution": "Some of these results are doubtful; see the notes after them.", "structure": {"cell": {"a": 4.76, "c": 8.955}, "sites": [["Li", "1a", 0, 0, 0], ["Li", "1d", "1/3", "2/3", 0.5], ["Ba", "2i", "2/3", "1/3", 0.2402], ["Sb", "1b", 0, 0, 0.5], ["As", "1c", "1/3", "2/3", 0]], "relaxed_in": "r²SCAN+rVV10", "starting_structure": "a calculated one from the Open Quantum Materials Database"}, "values": {"stable_charges": null, "transition_levels": null}, "ground_state": {"method": "r²SCAN+rVV10", "program": "our DFT code", "energy_above_hull_meV_per_atom": 14, "magnetic_order": "none"}, "notes_on_the_results": {"notes": ["VASP then ran DD-RSH-CAM on four of the defect's structures and on the perfect cell, with the atoms held. Those are the states that were stable in r²SCAN or might become so, with any other spin that lay lowest in PBEsol but that neither of the two could hold, and the hybrid hasn't tested any other charge. The valence-band top is the perfect cell's highest level, moved by r²SCAN's step from its k-point to the true top, and the gap of 1.4 eV is DD-RSH-CAM's by our DFT code. These values leave out spin–orbit coupling, which narrows the ground state's gap by 0.16 eV. DD-RSH-CAM's share of exact exchange falls from 100% at short range to 12% at long range, which is the inverse of the crystal's electronic permittivity, and is half way between at 0.4 Å.", "Its levels in DD-RSH-CAM aren't settled, since not every run finished soundly.", "Counting from the valence-band top, the study from r²SCAN+rVV10's energies, in HSE06's gap of 1.3 eV, has (+1/0) at 1.27 eV. That puts (+1/0) 0.08 eV below HSE06's conduction-band bottom. That study's energy at a charge of 0 isn't plain r²SCAN's, whose self-interaction tends to spread a carrier. The trapped electron's energy is taken from its orbital, as calculated in the same structure without that carrier. Not all of that study's levels are settled.", "These further numbers aren't settled. By DD-RSH-CAM's own states, at 0 and −1, the charge is 0 throughout the gap."]}, "run_times": {"this_property": ["Our DFT code, r²SCAN DFPT permittivity and Born charges with their ground state (6 atoms, 196 k-points, further k-points of its own for the field's response): 29 s on 16 vCPUs (Intel Xeon).", "Our DFT code, RPA@r²SCAN dielectric matrix at one q-point with its ground state (6 atoms, 4 k-points, 733 empty bands, 150 eV screening cutoff): 8 s on 16 vCPUs (AMD EPYC).", "Our DFT code, DD-RSH-CAM single point (6 atoms, 108 k-points): 31 s on 16 vCPUs (Intel Xeon).", "Our DFT code, DD-RSH-CAM's screened stand-in single point with band energies (6 atoms, 108 k-points, bands at 1 k-point): 42 s on 16 vCPUs (Intel Xeon).", "Our DFT code, r²SCAN single point, 2 runs (6 atoms): 8 s (75 k-points) and 16 s (320 k-points) on 4 vCPUs (Intel Xeon).", "Our DFT code, r²SCAN single point with band energies, 3 runs (6 atoms): from 9 s (75 k-points, bands at 18 k-points) to 17 s (75 k-points, bands at 56 k-points) on 4 vCPUs (Intel Xeon), summing to 39 s.", "Our DFT code, HSE06 single point with band energies (6 atoms, 108 k-points, bands at 1 k-point): 53 s on 16 vCPUs (Intel Xeon).", "Our DFT code, r²SCAN DFPT Γ-point phonons, permittivity and Born charges with their ground state (6 atoms, 196 k-points, further k-points of its own for the field's response): 49 s on 16 vCPUs (Intel Xeon).", "pydefect, finite-size charge corrections, 17 runs: 2 to 3 s each on 4 vCPUs, summing to 38 s.", "Its runs, timed or not, include those on the perfect crystal, and the semilocal search for the defect's structures."]}}